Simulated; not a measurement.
{"material": "amorphous Hf₀.₉Zn₀.₁O₁.₁₆N₀.₅ on 4H-SiC", "family": "amorphous insulators on GaN and silicon carbide", "design": {"channel": "4H-SiC", "host": "Hf", "guest": "Zn", "share": 0.1, "nitrogen": 0.3}, "what": "one periodic stack of amorphous Hf₀.₉Zn₀.₁O₁.₁₆N₀.₅ and 4H-SiC(0001), with two interfaces", "formula": "Hf34Zn4C120H24N22O51Si120", "method": "Quenched from the melt with the learned potential PET-MAD, and partly relaxed in r²SCAN with the channel's inner planes held. The barriers use this stack's line-up, HSE06 edges for the channel, and dielectric-dependent PBE0 edges for the vibrating glass. The channel is two mirrored halves, whose backs are capped with hydrogen and face each other across a gap.", "check_against_measurements": {"summary": "Barriers for holes were compared with 18 photoemission values from three groups, mostly of simple oxides on GaN. A change of insulator within one group's values was 0.63 eV off, against 1.03 eV for predicting no change, but among the metal oxides alone it was hardly better than predicting no change. Barriers for electrons failed the same check (1.6 eV off, no better than no change), and oxynitrides, the interface's own dipole and the other properties are unchecked.", "properties": {"barrier for holes": {"bar": "missed, with an error in a change of 0.63 eV, where 0.5 was allowed and predicting no change gives 1.03", "least_change_taken_as_resolved": "0.65 eV"}}, "failed": {"barrier for electrons": "an error in a change of 1.63 eV, against a bar of 0.50 and 1.60 for predicting no change"}}, "known_limit": "Against 12 measured cases on GaN and SiC, ten of this method's conduction edges were within about 0.8 eV, as often high as low. MgO's was about 3 eV too low, and that of an oxide of Al and Ti 1.5 eV too high. So a change in the barrier for electrons between insulators was no better than predicting none.", "caveats": ["By our own rule, a cell is partly crystallised if its cations' strongest Bragg peak is over half a perfect crystal's. Glassy ones have 0.15 to 0.4 of it, and some lie between.", "The hybrid's gaps of these glasses can miss those of real films by about 2 eV either way. Silica's is 9.9 eV against a measured 8.9 (Afanas'ev and Stesmans, 2000), and MgO's barriers on GaN are 2.3 eV for holes and 0.1 for electrons, against a measured 1.2 and 2.8 (Supardan and colleagues, 2019)."], "against_photoemission": "This very pair wasn't compared. In the check's HfO₂ on 4H-SiC, the insulator's conduction edge over the channel's valence edge is 0.23 eV above one group's measured value, and the barrier for holes is 0.57 eV above one group's measured value. Nitrogen moves the valence edge, and this design may miss by another amount.", "quench_ps": 13.8, "partly_crystallised": false, "strongest_bragg_peak_of_the_cations": 0.479, "barriers_ev": {"electrons": -0.06, "holes": 1.233}, "r2scan_gap_at_one_k_point_ev": 2.436, "largest_force_left_ev_angstrom": 0.051, "structure_from_learned_potential": {"lattice_angstrom": [[9.228, 5.328, 0.0], [-9.228, 5.328, 0.0], [0.0, 0.0, 43.767]], "sites_fractional": [["Si", 0.9968, 0.5045, 0.627], ["Si", 0.161, 0.8352, 0.626], ["Si", 0.9942, 0.0026, 0.6261], ["Si", 0.167, 0.3381, 0.6274], ["Si", 0.3316, 0.6736, 0.6277], ["Si", 0.3284, 0.1676, 0.6267], ["Si", 0.4955, 0.5011, 0.6272], ["Si", 0.6596, 0.8397, 0.6272], ["Si", 0.4939, 0.0034, 0.626], ["Si", 0.6646, 0.3355, 0.6264], ["Si", 0.8276, 0.6698, 0.6269], ["Si", 0.83, 0.1712, 0.6251], ["C", 0.1624, 0.6688, 0.6123], ["C", 0.3267, 0.0017, 0.6118], ["C", 0.1627, 0.1693, 0.6124], ["C", 0.3316, 0.5041, 0.613], ["C", 0.4954, 0.8369, 0.6115], ["C", 0.4974, 0.3348, 0.6127], ["C", 0.6611, 0.6696, 0.613], ["C", 0.8298, 0.0041, 0.6117], ["C", 0.6644, 0.1701, 0.6117], ["C", 0.8311, 0.5034, 0.6125], ["C", 0.9951, 0.8359, 0.6123], ["C", 0.9993, 0.3382, 0.6129], ["Si", 0.166, 0.6669, 0.5689], ["Si", 0.3319, 1.0, 0.5687], ["Si", 0.166, 0.1671, 0.5689], ["Si", 0.3334, 0.5009, 0.5692], ["Si", 0.4991, 0.8335, 0.5689], ["Si", 0.4996, 0.3336, 0.569], ["Si", 0.6652, 0.667, 0.5693], ["Si", 0.8325, 0.0006, 0.5686], ["Si", 0.6663, 0.1671, 0.5685], ["Si", 0.8332, 0.5007, 0.5689], ["Si", 0.9992, 0.8338, 0.5688], ["Si", 0.0002, 0.3344, 0.5689], ["C", 0.1667, 0.5, 0.5543], ["C", 0.3333, 0.8333, 0.5543], ["C", 0.1667, 1.0, 0.5543], ["C", 0.3333, 0.3333, 0.5543], ["C", 0.5, 0.6667, 0.5543], ["C", 0.5, 0.1667, 0.5543], ["C", 0.6667, 0.5, 0.5543], ["C", 0.8333, 0.8333, 0.5543], ["C", 0.6667, 1.0, 0.5543], ["C", 0.8333, 0.3333, 0.5543], ["C", 0.0, 0.6667, 0.5543], ["C", 0.0, 0.1667, 0.5543], ["Si", 0.1667, 0.5, 0.5111], ["Si", 0.3333, 0.8333, 0.5111], ["Si", 0.1667, 1.0, 0.5111], ["Si", 0.3333, 0.3333, 0.5111], ["Si", 0.5, 0.6667, 0.5111], ["Si", 0.5, 0.1667, 0.5111], ["Si", 0.6667, 0.5, 0.5111], ["Si", 0.8333, 0.8333, 0.5111], ["Si", 0.6667, 1.0, 0.5111], ["Si", 0.8333, 0.3333, 0.5111], ["Si", 0.0, 0.6667, 0.5111], ["Si", 0.0, 0.1667, 0.5111], ["C", 0.1667, 0.6667, 0.4967], ["C", 0.3333, 0.0, 0.4967], ["C", 0.1667, 0.1667, 0.4967], ["C", 0.3333, 0.5, 0.4967], ["C", 0.5, 0.8333, 0.4967], ["C", 0.5, 0.3333, 0.4967], ["C", 0.6667, 0.6667, 0.4967], ["C", 0.8333, 0.0, 0.4967], ["C", 0.6667, 0.1667, 0.4967], ["C", 0.8333, 0.5, 0.4967], ["C", 0.0, 0.8333, 0.4967], ["C", 0.0, 0.3333, 0.4967], ["Si", 0.1667, 0.6667, 0.4535], ["Si", 0.3333, 0.0, 0.4535], ["Si", 0.1667, 0.1667, 0.4535], ["Si", 0.3333, 0.5, 0.4535], ["Si", 0.5, 0.8333, 0.4535], ["Si", 0.5, 0.3333, 0.4535], ["Si", 0.6667, 0.6667, 0.4535], ["Si", 0.8333, 0.0, 0.4535], ["Si", 0.6667, 0.1667, 0.4535], ["Si", 0.8333, 0.5, 0.4535], ["Si", 0.0, 0.8333, 0.4535], ["Si", 0.0, 0.3333, 0.4535], ["C", 1.0, 0.5, 0.4393], ["C", 0.1667, 0.8333, 0.4393], ["C", 0.0, 0.0, 0.4393], ["C", 0.1667, 0.3333, 0.4393], ["C", 0.3333, 0.6667, 0.4393], ["C", 0.3333, 0.1667, 0.4393], ["C", 0.5, 0.5, 0.4393], ["C", 0.6667, 0.8333, 0.4393], ["C", 0.5, 1.0, 0.4393], ["C", 0.6667, 0.3333, 0.4393], ["C", 0.8333, 0.6667, 0.4393], ["C", 0.8333, 0.1667, 0.4393], ["Si", 1.0, 0.5, 0.396], ["Si", 0.1667, 0.8333, 0.396], ["Si", 0.0, 0.0, 0.396], ["Si", 0.1667, 0.3333, 0.396], ["Si", 0.3333, 0.6667, 0.396], ["Si", 0.3333, 0.1667, 0.396], ["Si", 0.5, 0.5, 0.396], ["Si", 0.6667, 0.8333, 0.396], ["Si", 0.5, 1.0, 0.396], ["Si", 0.6667, 0.3333, 0.396], ["Si", 0.8333, 0.6667, 0.396], ["Si", 0.8333, 0.1667, 0.396], ["C", 0.1667, 0.6667, 0.3816], ["C", 0.3333, 0.0, 0.3816], ["C", 0.1667, 0.1667, 0.3816], ["C", 0.3333, 0.5, 0.3816], ["C", 0.5, 0.8333, 0.3816], ["C", 0.5, 0.3333, 0.3816], ["C", 0.6667, 0.6667, 0.3816], ["C", 0.8333, 0.0, 0.3816], ["C", 0.6667, 0.1667, 0.3816], ["C", 0.8333, 0.5, 0.3816], ["C", 0.0, 0.8333, 0.3816], ["C", 0.0, 0.3333, 0.3816], ["H", 0.1667, 0.6667, 0.3572], ["H", 0.3333, 0.0, 0.3572], ["H", 0.1667, 0.1667, 0.3572], ["H", 0.3333, 0.5, 0.3572], ["H", 0.5, 0.8333, 0.3572], ["H", 0.5, 0.3333, 0.3572], ["H", 0.6667, 0.6667, 0.3572], ["H", 0.8333, 0.0, 0.3572], ["H", 0.6667, 0.1667, 0.3572], ["H", 0.8333, 0.5, 0.3572], ["H", 0.0, 0.8333, 0.3572], ["H", 0.0, 0.3333, 0.3572], ["Si", 0.006, 0.5036, 0.9977], ["Si", 0.1693, 0.8361, 0.0001], ["Si", 0.0058, 0.0037, 0.9996], ["Si", 0.1677, 0.3351, 0.9988], ["Si", 0.3364, 0.6675, 0.0001], ["Si", 0.3423, 0.1704, 0.0008], ["Si", 0.5012, 0.5024, 0.001], ["Si", 0.6746, 0.8345, 0.0014], ["Si", 0.5049, 0.0012, 0.0011], ["Si", 0.672, 0.3394, 0.0006], ["Si", 0.8353, 0.6673, 0.9986], ["Si", 0.8367, 0.1681, 0.9996], ["C", 0.1701, 0.6699, 0.0139], ["C", 0.3365, 0.0011, 0.0145], ["C", 0.1725, 0.1703, 0.0133], ["C", 0.333, 0.4994, 0.0142], ["C", 0.5048, 0.8339, 0.0147], ["C", 0.5045, 0.3367, 0.0149], ["C", 0.67, 0.6667, 0.0148], ["C", 0.8395, 0.0034, 0.0143], ["C", 0.671, 0.1707, 0.014], ["C", 0.8392, 0.5032, 0.0137], ["C", 0.0016, 0.8354, 0.0136], ["C", 0.0026, 0.3357, 0.0135], ["Si", 0.1669, 0.6671, 0.0572], ["Si", 0.3335, 0.9998, 0.0577], ["Si", 0.1675, 0.1675, 0.0572], ["Si", 0.3327, 0.4996, 0.0575], ["Si", 0.5005, 0.8331, 0.0576], ["Si", 0.5008, 0.3339, 0.0579], ["Si", 0.6674, 0.6665, 0.0577], ["Si", 0.8346, 0.0007, 0.0576], ["Si", 0.6679, 0.1677, 0.0575], ["Si", 0.8347, 0.5007, 0.0571], ["Si", 0.9998, 0.8335, 0.0572], ["Si", 0.0005, 0.3341, 0.057], ["C", 0.1667, 0.5, 0.0718], ["C", 0.3333, 0.8333, 0.0718], ["C", 0.1667, 1.0, 0.0718], ["C", 0.3333, 0.3333, 0.0718], ["C", 0.5, 0.6667, 0.0718], ["C", 0.5, 0.1667, 0.0718], ["C", 0.6667, 0.5, 0.0718], ["C", 0.8333, 0.8333, 0.0718], ["C", 0.6667, 1.0, 0.0718], ["C", 0.8333, 0.3333, 0.0718], ["C", 0.0, 0.6667, 0.0718], ["C", 0.0, 0.1667, 0.0718], ["Si", 0.1667, 0.5, 0.1151], ["Si", 0.3333, 0.8333, 0.1151], ["Si", 0.1667, 1.0, 0.1151], ["Si", 0.3333, 0.3333, 0.1151], ["Si", 0.5, 0.6667, 0.1151], ["Si", 0.5, 0.1667, 0.1151], ["Si", 0.6667, 0.5, 0.1151], ["Si", 0.8333, 0.8333, 0.1151], ["Si", 0.6667, 1.0, 0.1151], ["Si", 0.8333, 0.3333, 0.1151], ["Si", 0.0, 0.6667, 0.1151], ["Si", 0.0, 0.1667, 0.1151], ["C", 0.1667, 0.6667, 0.1295], ["C", 0.3333, 0.0, 0.1295], ["C", 0.1667, 0.1667, 0.1295], ["C", 0.3333, 0.5, 0.1295], ["C", 0.5, 0.8333, 0.1295], ["C", 0.5, 0.3333, 0.1295], ["C", 0.6667, 0.6667, 0.1295], ["C", 0.8333, 0.0, 0.1295], ["C", 0.6667, 0.1667, 0.1295], ["C", 0.8333, 0.5, 0.1295], ["C", 0.0, 0.8333, 0.1295], ["C", 0.0, 0.3333, 0.1295], ["Si", 0.1667, 0.6667, 0.1726], ["Si", 0.3333, 0.0, 0.1726], ["Si", 0.1667, 0.1667, 0.1726], ["Si", 0.3333, 0.5, 0.1726], ["Si", 0.5, 0.8333, 0.1726], ["Si", 0.5, 0.3333, 0.1726], ["Si", 0.6667, 0.6667, 0.1726], ["Si", 0.8333, 0.0, 0.1726], ["Si", 0.6667, 0.1667, 0.1726], ["Si", 0.8333, 0.5, 0.1726], ["Si", 0.0, 0.8333, 0.1726], ["Si", 0.0, 0.3333, 0.1726], ["C", 1.0, 0.5, 0.1868], ["C", 0.1667, 0.8333, 0.1868], ["C", 0.0, 0.0, 0.1868], ["C", 0.1667, 0.3333, 0.1868], ["C", 0.3333, 0.6667, 0.1868], ["C", 0.3333, 0.1667, 0.1868], ["C", 0.5, 0.5, 0.1868], ["C", 0.6667, 0.8333, 0.1868], ["C", 0.5, 1.0, 0.1868], ["C", 0.6667, 0.3333, 0.1868], ["C", 0.8333, 0.6667, 0.1868], ["C", 0.8333, 0.1667, 0.1868], ["Si", 1.0, 0.5, 0.2301], ["Si", 0.1667, 0.8333, 0.2301], ["Si", 0.0, 0.0, 0.2301], ["Si", 0.1667, 0.3333, 0.2301], ["Si", 0.3333, 0.6667, 0.2301], ["Si", 0.3333, 0.1667, 0.2301], ["Si", 0.5, 0.5, 0.2301], ["Si", 0.6667, 0.8333, 0.2301], ["Si", 0.5, 1.0, 0.2301], ["Si", 0.6667, 0.3333, 0.2301], ["Si", 0.8333, 0.6667, 0.2301], ["Si", 0.8333, 0.1667, 0.2301], ["C", 0.1667, 0.6667, 0.2445], ["C", 0.3333, 0.0, 0.2445], ["C", 0.1667, 0.1667, 0.2445], ["C", 0.3333, 0.5, 0.2445], ["C", 0.5, 0.8333, 0.2445], ["C", 0.5, 0.3333, 0.2445], ["C", 0.6667, 0.6667, 0.2445], ["C", 0.8333, 0.0, 0.2445], ["C", 0.6667, 0.1667, 0.2445], ["C", 0.8333, 0.5, 0.2445], ["C", 0.0, 0.8333, 0.2445], ["C", 0.0, 0.3333, 0.2445], ["H", 0.1667, 0.6667, 0.269], ["H", 0.3333, 0.0, 0.269], ["H", 0.1667, 0.1667, 0.269], ["H", 0.3333, 0.5, 0.269], ["H", 0.5, 0.8333, 0.269], ["H", 0.5, 0.3333, 0.269], ["H", 0.6667, 0.6667, 0.269], ["H", 0.8333, 0.0, 0.269], ["H", 0.6667, 0.1667, 0.269], ["H", 0.8333, 0.5, 0.269], ["H", 0.0, 0.8333, 0.269], ["H", 0.0, 0.3333, 0.269], ["O", 0.5179, 0.8375, 0.8976], ["Hf", 0.8707, 0.3616, 0.88], ["O", 0.8348, 0.1849, 0.6644], ["O", 0.301, 0.4754, 0.8388], ["Hf", 0.5055, 0.8708, 0.8088], ["N", 0.6259, 0.8521, 0.8424], ["O", 0.6463, 0.6391, 0.8977], ["O", 0.439, 0.8079, 0.726], ["O", 0.8136, 0.5061, 0.7189], ["O", 0.0682, 0.1441, 0.8477], ["O", 0.8577, 0.0026, 0.897], ["Hf", 0.7647, 0.0861, 0.7544], ["O", 0.7307, 0.2139, 0.7837], ["N", 0.1526, 0.7415, 0.7982], ["Zn", 0.7496, 0.6088, 0.7565], ["Hf", 0.4763, 0.6584, 0.8665], ["N", 0.8261, 0.6734, 0.6662], ["N", 0.3717, 0.2425, 0.8451], ["O", 0.486, 0.4815, 0.6657], ["Hf", 0.9974, 0.174, 0.6904], ["O", 0.4511, 0.2405, 0.7861], ["O", 0.0706, 0.8529, 0.9041], ["O", 0.4926, 0.3198, 0.7209], ["Hf", 0.5535, 0.1683, 0.9345], ["O", 0.1377, 0.9973, 0.7903], ["O", 0.3203, 0.1742, 0.6642], ["Hf", 0.4911, 0.6721, 0.748], ["Hf", 0.6999, 0.0119, 0.8734], ["O", 0.1547, 0.3315, 0.9601], ["N", 0.9648, 0.1331, 0.774], ["Hf", 0.4386, 0.4107, 0.8064], ["O", 0.1789, 0.6762, 0.9059], ["Hf", 0.3248, 0.0626, 0.813], ["Hf", 0.2701, 0.7968, 0.7567], ["O", 0.0364, 0.4222, 0.789], ["Hf", 0.0003, 0.666, 0.9346], ["O", 0.1591, 0.8446, 0.9619], ["O", 0.5619, 0.5584, 0.7757], ["Zn", 0.6362, 0.0041, 0.6847], ["Hf", 0.4851, 0.1528, 0.7445], ["N", 0.3442, 0.6625, 0.961], ["Hf", 0.0288, 0.994, 0.7512], ["O", 0.6634, 0.3459, 0.9624], ["Hf", 0.5186, 0.8325, 0.9433], ["O", 0.4591, 0.0188, 0.8445], ["O", 0.8333, 0.1927, 0.8458], ["Hf", 0.3333, 0.8642, 0.6909], ["N", 0.4819, 0.0098, 0.664], ["O", 0.6559, 0.6733, 0.722], ["O", 0.4314, 0.9891, 0.7838], ["Hf", 0.1931, 0.5175, 0.9315], ["O", 0.8369, 0.5617, 0.7964], ["O", 0.9803, 0.0031, 0.6642], ["O", 0.1525, 0.1878, 0.7233], ["Hf", 0.2468, 0.3047, 0.8699], ["Hf", 0.7938, 0.8219, 0.6915], ["Hf", 0.9857, 0.1595, 0.9323], ["O", 0.5024, 0.5013, 0.9637], ["N", 0.3724, 0.0372, 0.9051], ["Hf", 0.1804, 0.5244, 0.6938], ["N", 0.5139, 0.0018, 0.9621], ["N", 0.6833, 0.1774, 0.8982], ["O", 0.9814, 0.8419, 0.7175], ["Hf", 0.6477, 0.52, 0.9349], ["N", 0.15, 0.1434, 0.9047], ["O", 0.6369, 0.893, 0.7727], ["Hf", 0.2722, 0.8568, 0.8777], ["N", 0.3073, 0.9784, 0.7301], ["Hf", 0.5236, 0.2127, 0.8694], ["O", 0.8453, 0.1611, 0.9621], ["Hf", 0.803, 0.3259, 0.6985], ["O", 0.0256, 0.0229, 0.9613], ["N", 0.3175, 0.6781, 0.6664], ["N", 0.0276, 0.5194, 0.9587], ["Zn", 0.6592, 0.5021, 0.6875], ["Hf", 0.1935, 0.5842, 0.8162], ["O", 0.5405, 0.3384, 0.9067], ["O", 0.8883, 0.7703, 0.8489], ["O", 0.8845, 0.8092, 0.7733], ["Hf", 0.0136, 0.9685, 0.8741], ["O", 0.1511, 0.8264, 0.6645], ["Hf", 0.9917, 0.7793, 0.8072], ["O", 0.6813, 0.8341, 0.9639], ["Zn", 0.9515, 0.1553, 0.8162], ["O", 0.6774, 0.3427, 0.6642], ["N", 0.7111, 0.3758, 0.8494], ["O", 0.1667, 0.9257, 0.848], ["Hf", 0.3396, 0.317, 0.6942], ["O", 0.2593, 0.3475, 0.7853], ["O", 0.0043, 0.4887, 0.8449], ["N", 0.3661, 0.683, 0.7849], ["Hf", 0.1149, 0.3384, 0.7569], ["O", 0.3084, 0.4878, 0.7263], ["N", 0.6645, 0.8569, 0.6658], ["Hf", 0.838, 0.3858, 0.8103], ["O", 0.3581, 0.1662, 0.963], ["O", 0.8571, 0.0021, 0.7215], ["Hf", 0.9913, 0.6848, 0.6961], ["O", 0.3292, 0.4938, 0.8979], ["O", 0.3325, 0.7332, 0.8493], ["Hf", 0.208, 0.0277, 0.9331], ["O", 0.567, 0.5562, 0.8419], ["N", 0.8323, 0.6565, 0.9594], ["O", 0.0208, 0.3338, 0.905], ["N", 0.1692, 0.339, 0.6676], ["O", 0.9922, 0.5036, 0.6666], ["N", 0.9779, 0.3212, 0.7192], ["Hf", 0.7372, 0.5765, 0.8643], ["N", 0.6568, 0.143, 0.7215], ["O", 0.8463, 0.5307, 0.9013], ["N", 0.1451, 0.6654, 0.7211]]}, "structure_after_r2scan": {"lattice_angstrom": [[9.228, 5.328, 0.0], [-9.228, 5.328, 0.0], [0.0, 0.0, 43.767]], "sites_fractional": [["Si", 0.9964, 0.501, 0.6267], ["Si", 0.161, 0.8321, 0.6257], ["Si", 0.9936, 0.9991, 0.6255], ["Si", 0.1662, 0.3343, 0.6272], ["Si", 0.3309, 0.6702, 0.6273], ["Si", 0.328, 0.1647, 0.6263], ["Si", 0.495, 0.4975, 0.6271], ["Si", 0.6596, 0.8358, 0.6266], ["Si", 0.4939, 0.0003, 0.6256], ["Si", 0.6647, 0.3323, 0.6262], ["Si", 0.8271, 0.6661, 0.6266], ["Si", 0.8297, 0.1681, 0.625], ["C", 0.162, 0.6661, 0.612], ["C", 0.3267, 0.9992, 0.6116], ["C", 0.1624, 0.1663, 0.6122], ["C", 0.3313, 0.5012, 0.6128], ["C", 0.4952, 0.8341, 0.6112], ["C", 0.4973, 0.332, 0.6125], ["C", 0.6608, 0.6661, 0.6127], ["C", 0.8295, 0.0016, 0.6114], ["C", 0.6641, 0.1672, 0.6116], ["C", 0.8306, 0.5003, 0.6122], ["C", 0.9952, 0.833, 0.6122], ["C", 0.9988, 0.3352, 0.6127], ["Si", 0.1658, 0.6664, 0.5688], ["Si", 0.3319, 0.9996, 0.5686], ["Si", 0.1659, 0.1666, 0.5689], ["Si", 0.3333, 0.5004, 0.5692], ["Si", 0.499, 0.833, 0.5687], ["Si", 0.4997, 0.3331, 0.569], ["Si", 0.6651, 0.6662, 0.5692], ["Si", 0.8324, 0.0003, 0.5685], ["Si", 0.6663, 0.1666, 0.5685], ["Si", 0.8331, 0.5002, 0.5689], ["Si", 0.9992, 0.8332, 0.5688], ["Si", 0.0002, 0.3339, 0.5689], ["C", 0.1667, 0.5, 0.5543], ["C", 0.3333, 0.8333, 0.5543], ["C", 0.1667, 1.0, 0.5543], ["C", 0.3333, 0.3333, 0.5543], ["C", 0.5, 0.6667, 0.5543], ["C", 0.5, 0.1667, 0.5543], ["C", 0.6667, 0.5, 0.5543], ["C", 0.8333, 0.8333, 0.5543], ["C", 0.6667, 1.0, 0.5543], ["C", 0.8333, 0.3333, 0.5543], ["C", 0.0, 0.6667, 0.5543], ["C", 0.0, 0.1667, 0.5543], ["Si", 0.1667, 0.5, 0.5111], ["Si", 0.3333, 0.8333, 0.5111], ["Si", 0.1667, 1.0, 0.5111], ["Si", 0.3333, 0.3333, 0.5111], ["Si", 0.5, 0.6667, 0.5111], ["Si", 0.5, 0.1667, 0.5111], ["Si", 0.6667, 0.5, 0.5111], ["Si", 0.8333, 0.8333, 0.5111], ["Si", 0.6667, 1.0, 0.5111], ["Si", 0.8333, 0.3333, 0.5111], ["Si", 0.0, 0.6667, 0.5111], ["Si", 0.0, 0.1667, 0.5111], ["C", 0.1667, 0.6667, 0.4967], ["C", 0.3333, 0.0, 0.4967], ["C", 0.1667, 0.1667, 0.4967], ["C", 0.3333, 0.5, 0.4967], ["C", 0.5, 0.8333, 0.4967], ["C", 0.5, 0.3333, 0.4967], ["C", 0.6667, 0.6667, 0.4967], ["C", 0.8333, 0.0, 0.4967], ["C", 0.6667, 0.1667, 0.4967], ["C", 0.8333, 0.5, 0.4967], ["C", 0.0, 0.8333, 0.4967], ["C", 0.0, 0.3333, 0.4967], ["Si", 0.1667, 0.6667, 0.4535], ["Si", 0.3333, 0.0, 0.4535], ["Si", 0.1667, 0.1667, 0.4535], ["Si", 0.3333, 0.5, 0.4535], ["Si", 0.5, 0.8333, 0.4535], ["Si", 0.5, 0.3333, 0.4535], ["Si", 0.6667, 0.6667, 0.4535], ["Si", 0.8333, 0.0, 0.4535], ["Si", 0.6667, 0.1667, 0.4535], ["Si", 0.8333, 0.5, 0.4535], ["Si", 0.0, 0.8333, 0.4535], ["Si", 0.0, 0.3333, 0.4535], ["C", 1.0, 0.5, 0.4393], ["C", 0.1667, 0.8333, 0.4393], ["C", 0.0, 0.0, 0.4393], ["C", 0.1667, 0.3333, 0.4393], ["C", 0.3333, 0.6667, 0.4393], ["C", 0.3333, 0.1667, 0.4393], ["C", 0.5, 0.5, 0.4393], ["C", 0.6667, 0.8333, 0.4393], ["C", 0.5, 1.0, 0.4393], ["C", 0.6667, 0.3333, 0.4393], ["C", 0.8333, 0.6667, 0.4393], ["C", 0.8333, 0.1667, 0.4393], ["Si", 1.0, 0.5, 0.396], ["Si", 0.1667, 0.8333, 0.396], ["Si", 0.0, 0.0, 0.396], ["Si", 0.1667, 0.3333, 0.396], ["Si", 0.3333, 0.6667, 0.396], ["Si", 0.3333, 0.1667, 0.396], ["Si", 0.5, 0.5, 0.396], ["Si", 0.6667, 0.8333, 0.396], ["Si", 0.5, 1.0, 0.396], ["Si", 0.6667, 0.3333, 0.396], ["Si", 0.8333, 0.6667, 0.396], ["Si", 0.8333, 0.1667, 0.396], ["C", 0.1667, 0.6667, 0.3816], ["C", 0.3333, 0.0, 0.3816], ["C", 0.1667, 0.1667, 0.3816], ["C", 0.3333, 0.5, 0.3816], ["C", 0.5, 0.8333, 0.3816], ["C", 0.5, 0.3333, 0.3816], ["C", 0.6667, 0.6667, 0.3816], ["C", 0.8333, 0.0, 0.3816], ["C", 0.6667, 0.1667, 0.3816], ["C", 0.8333, 0.5, 0.3816], ["C", 0.0, 0.8333, 0.3816], ["C", 0.0, 0.3333, 0.3816], ["H", 0.1667, 0.6667, 0.3572], ["H", 0.3333, 0.0, 0.3572], ["H", 0.1667, 0.1667, 0.3572], ["H", 0.3333, 0.5, 0.3572], ["H", 0.5, 0.8333, 0.3572], ["H", 0.5, 0.3333, 0.3572], ["H", 0.6667, 0.6667, 0.3572], ["H", 0.8333, 0.0, 0.3572], ["H", 0.6667, 0.1667, 0.3572], ["H", 0.8333, 0.5, 0.3572], ["H", 0.0, 0.8333, 0.3572], ["H", 0.0, 0.3333, 0.3572], ["Si", 0.006, 0.5, 0.9976], ["Si", 0.1689, 0.8332, 0.0003], ["Si", 0.0058, 0.0007, 0.9995], ["Si", 0.1673, 0.3312, 0.9987], ["Si", 0.3365, 0.6644, 0.9999], ["Si", 0.3423, 0.1676, 0.0007], ["Si", 0.5014, 0.4996, 0.0009], ["Si", 0.6741, 0.8318, 0.001], ["Si", 0.5041, 0.9977, 0.0009], ["Si", 0.6718, 0.3367, 0.0007], ["Si", 0.8353, 0.6643, 0.9984], ["Si", 0.8366, 0.1651, 0.9993], ["C", 0.1702, 0.6673, 0.0137], ["C", 0.3362, 0.9986, 0.0145], ["C", 0.1726, 0.1675, 0.0132], ["C", 0.333, 0.4965, 0.014], ["C", 0.5047, 0.8312, 0.0147], ["C", 0.5043, 0.3344, 0.0149], ["C", 0.6699, 0.6647, 0.0145], ["C", 0.8391, 0.0004, 0.0141], ["C", 0.6707, 0.168, 0.0138], ["C", 0.8392, 0.5004, 0.0137], ["C", 0.0014, 0.8329, 0.0136], ["C", 0.0024, 0.3325, 0.0134], ["Si", 0.167, 0.6666, 0.0571], ["Si", 0.3335, 0.9993, 0.0576], ["Si", 0.1677, 0.1671, 0.0571], ["Si", 0.3326, 0.499, 0.0574], ["Si", 0.5004, 0.8326, 0.0576], ["Si", 0.5006, 0.3335, 0.0578], ["Si", 0.6674, 0.6662, 0.0575], ["Si", 0.8346, 0.0001, 0.0574], ["Si", 0.6678, 0.1673, 0.0573], ["Si", 0.8347, 0.5001, 0.057], ["Si", 0.9995, 0.8329, 0.0571], ["Si", 0.0003, 0.3335, 0.0569], ["C", 0.1667, 0.5, 0.0718], ["C", 0.3333, 0.8333, 0.0718], ["C", 0.1667, 1.0, 0.0718], ["C", 0.3333, 0.3333, 0.0718], ["C", 0.5, 0.6667, 0.0718], ["C", 0.5, 0.1667, 0.0718], ["C", 0.6667, 0.5, 0.0718], ["C", 0.8333, 0.8333, 0.0718], ["C", 0.6667, 1.0, 0.0718], ["C", 0.8333, 0.3333, 0.0718], ["C", 0.0, 0.6667, 0.0718], ["C", 0.0, 0.1667, 0.0718], ["Si", 0.1667, 0.5, 0.1151], ["Si", 0.3333, 0.8333, 0.1151], ["Si", 0.1667, 1.0, 0.1151], ["Si", 0.3333, 0.3333, 0.1151], ["Si", 0.5, 0.6667, 0.1151], ["Si", 0.5, 0.1667, 0.1151], ["Si", 0.6667, 0.5, 0.1151], ["Si", 0.8333, 0.8333, 0.1151], ["Si", 0.6667, 1.0, 0.1151], ["Si", 0.8333, 0.3333, 0.1151], ["Si", 0.0, 0.6667, 0.1151], ["Si", 0.0, 0.1667, 0.1151], ["C", 0.1667, 0.6667, 0.1295], ["C", 0.3333, 0.0, 0.1295], ["C", 0.1667, 0.1667, 0.1295], ["C", 0.3333, 0.5, 0.1295], ["C", 0.5, 0.8333, 0.1295], ["C", 0.5, 0.3333, 0.1295], ["C", 0.6667, 0.6667, 0.1295], ["C", 0.8333, 0.0, 0.1295], ["C", 0.6667, 0.1667, 0.1295], ["C", 0.8333, 0.5, 0.1295], ["C", 0.0, 0.8333, 0.1295], ["C", 0.0, 0.3333, 0.1295], ["Si", 0.1667, 0.6667, 0.1726], ["Si", 0.3333, 0.0, 0.1726], ["Si", 0.1667, 0.1667, 0.1726], ["Si", 0.3333, 0.5, 0.1726], ["Si", 0.5, 0.8333, 0.1726], ["Si", 0.5, 0.3333, 0.1726], ["Si", 0.6667, 0.6667, 0.1726], ["Si", 0.8333, 0.0, 0.1726], ["Si", 0.6667, 0.1667, 0.1726], ["Si", 0.8333, 0.5, 0.1726], ["Si", 0.0, 0.8333, 0.1726], ["Si", 0.0, 0.3333, 0.1726], ["C", 1.0, 0.5, 0.1868], ["C", 0.1667, 0.8333, 0.1868], ["C", 0.0, 0.0, 0.1868], ["C", 0.1667, 0.3333, 0.1868], ["C", 0.3333, 0.6667, 0.1868], ["C", 0.3333, 0.1667, 0.1868], ["C", 0.5, 0.5, 0.1868], ["C", 0.6667, 0.8333, 0.1868], ["C", 0.5, 1.0, 0.1868], ["C", 0.6667, 0.3333, 0.1868], ["C", 0.8333, 0.6667, 0.1868], ["C", 0.8333, 0.1667, 0.1868], ["Si", 1.0, 0.5, 0.2301], ["Si", 0.1667, 0.8333, 0.2301], ["Si", 0.0, 0.0, 0.2301], ["Si", 0.1667, 0.3333, 0.2301], ["Si", 0.3333, 0.6667, 0.2301], ["Si", 0.3333, 0.1667, 0.2301], ["Si", 0.5, 0.5, 0.2301], ["Si", 0.6667, 0.8333, 0.2301], ["Si", 0.5, 1.0, 0.2301], ["Si", 0.6667, 0.3333, 0.2301], ["Si", 0.8333, 0.6667, 0.2301], ["Si", 0.8333, 0.1667, 0.2301], ["C", 0.1667, 0.6667, 0.2445], ["C", 0.3333, 0.0, 0.2445], ["C", 0.1667, 0.1667, 0.2445], ["C", 0.3333, 0.5, 0.2445], ["C", 0.5, 0.8333, 0.2445], ["C", 0.5, 0.3333, 0.2445], ["C", 0.6667, 0.6667, 0.2445], ["C", 0.8333, 0.0, 0.2445], ["C", 0.6667, 0.1667, 0.2445], ["C", 0.8333, 0.5, 0.2445], ["C", 0.0, 0.8333, 0.2445], ["C", 0.0, 0.3333, 0.2445], ["H", 0.1667, 0.6667, 0.269], ["H", 0.3333, 0.0, 0.269], ["H", 0.1667, 0.1667, 0.269], ["H", 0.3333, 0.5, 0.269], ["H", 0.5, 0.8333, 0.269], ["H", 0.5, 0.3333, 0.269], ["H", 0.6667, 0.6667, 0.269], ["H", 0.8333, 0.0, 0.269], ["H", 0.6667, 0.1667, 0.269], ["H", 0.8333, 0.5, 0.269], ["H", 0.0, 0.8333, 0.269], ["H", 0.0, 0.3333, 0.269], ["O", 0.5138, 0.8292, 0.8969], ["Hf", 0.8712, 0.3561, 0.881], ["O", 0.8345, 0.179, 0.6641], ["O", 0.3021, 0.4648, 0.8382], ["Hf", 0.5055, 0.8603, 0.8082], ["N", 0.6271, 0.8422, 0.8419], ["O", 0.6438, 0.6292, 0.8971], ["O", 0.4347, 0.7962, 0.7256], ["O", 0.813, 0.499, 0.719], ["O", 0.0676, 0.1306, 0.847], ["O", 0.8566, 0.992, 0.8968], ["Hf", 0.7661, 0.0753, 0.7539], ["O", 0.7273, 0.1985, 0.7838], ["N", 0.1446, 0.7213, 0.797], ["Zn", 0.7479, 0.5952, 0.7565], ["Hf", 0.4759, 0.6486, 0.8662], ["N", 0.825, 0.6667, 0.6659], ["N", 0.3704, 0.2334, 0.8454], ["O", 0.4847, 0.4754, 0.6655], ["Hf", 0.9967, 0.1662, 0.6901], ["O", 0.4525, 0.232, 0.7868], ["O", 0.0759, 0.8464, 0.9041], ["O", 0.4925, 0.3075, 0.7204], ["Hf", 0.5583, 0.1632, 0.935], ["O", 0.1398, 0.9845, 0.79], ["O", 0.3201, 0.169, 0.6638], ["Hf", 0.4901, 0.6621, 0.7476], ["Hf", 0.7002, 0.0036, 0.8728], ["O", 0.154, 0.3253, 0.96], ["N", 0.9664, 0.1206, 0.7732], ["Hf", 0.4383, 0.402, 0.8063], ["O", 0.1798, 0.6665, 0.9058], ["Hf", 0.3249, 0.0545, 0.8138], ["Hf", 0.267, 0.7854, 0.7565], ["O", 0.0327, 0.4059, 0.7896], ["Hf", 0.0021, 0.6617, 0.9347], ["O", 0.1582, 0.8388, 0.9621], ["O", 0.5609, 0.5477, 0.7752], ["Zn", 0.6362, 0.9956, 0.6846], ["Hf", 0.4858, 0.144, 0.7452], ["N", 0.3451, 0.6578, 0.9607], ["Hf", 0.0358, 0.984, 0.7504], ["O", 0.6642, 0.3422, 0.9624], ["Hf", 0.5162, 0.8271, 0.9426], ["O", 0.4593, 0.0113, 0.8453], ["O", 0.8319, 0.1841, 0.8452], ["Hf", 0.3346, 0.8606, 0.6906], ["N", 0.482, 0.0036, 0.6638], ["O", 0.6541, 0.6641, 0.7213], ["O", 0.4273, 0.9774, 0.7843], ["Hf", 0.1939, 0.5091, 0.9318], ["O", 0.832, 0.547, 0.7979], ["O", 0.9774, 0.9971, 0.6634], ["O", 0.1521, 0.1793, 0.7225], ["Hf", 0.2424, 0.2942, 0.87], ["Hf", 0.7919, 0.8147, 0.6912], ["Hf", 0.9826, 0.1496, 0.9322], ["O", 0.5036, 0.4972, 0.9634], ["N", 0.3751, 0.0304, 0.9056], ["Hf", 0.182, 0.5185, 0.6935], ["N", 0.5114, 0.9938, 0.962], ["N", 0.6858, 0.1688, 0.8985], ["O", 0.9858, 0.8387, 0.7154], ["Hf", 0.6484, 0.5143, 0.9349], ["N", 0.1489, 0.1335, 0.9046], ["O", 0.6352, 0.8809, 0.7719], ["Hf", 0.276, 0.8486, 0.8782], ["N", 0.3052, 0.9713, 0.7305], ["Hf", 0.5211, 0.2048, 0.8702], ["O", 0.844, 0.1572, 0.9618], ["Hf", 0.8003, 0.3175, 0.6987], ["O", 0.0248, 0.0175, 0.9612], ["N", 0.3163, 0.6728, 0.666], ["N", 0.0283, 0.5136, 0.9584], ["Zn", 0.6586, 0.4959, 0.6875], ["Hf", 0.1902, 0.5712, 0.8165], ["O", 0.542, 0.3309, 0.9072], ["O", 0.8892, 0.7608, 0.849], ["O", 0.8909, 0.7944, 0.7712], ["Hf", 0.0138, 0.9578, 0.8742], ["O", 0.1525, 0.8217, 0.6641], ["Hf", 0.9906, 0.7664, 0.8069], ["O", 0.6789, 0.8305, 0.9634], ["Zn", 0.9516, 0.1461, 0.8157], ["O", 0.6777, 0.3368, 0.664], ["N", 0.7105, 0.3654, 0.8501], ["O", 0.1682, 0.9135, 0.8479], ["Hf", 0.3403, 0.3104, 0.6941], ["O", 0.261, 0.3389, 0.7844], ["O", 0.0039, 0.4771, 0.8453], ["N", 0.3645, 0.6721, 0.7847], ["Hf", 0.1129, 0.3269, 0.7568], ["O", 0.3097, 0.4793, 0.7255], ["N", 0.6637, 0.8485, 0.6651], ["Hf", 0.8347, 0.3701, 0.811], ["O", 0.3594, 0.1624, 0.9629], ["O", 0.8584, 0.9931, 0.721], ["Hf", 0.9915, 0.6778, 0.6953], ["O", 0.3284, 0.486, 0.8976], ["O", 0.3315, 0.7237, 0.8484], ["Hf", 0.2108, 0.0218, 0.9334], ["O", 0.5685, 0.5492, 0.8411], ["N", 0.8337, 0.6521, 0.9591], ["O", 0.0228, 0.3243, 0.9046], ["N", 0.1679, 0.3322, 0.6673], ["O", 0.9933, 0.4995, 0.6661], ["N", 0.9763, 0.3129, 0.7189], ["Hf", 0.7361, 0.5677, 0.8637], ["N", 0.6555, 0.132, 0.7215], ["O", 0.8475, 0.5252, 0.9015], ["N", 0.142, 0.6558, 0.7206]]}, "definitions": "The barrier for holes is the channel's valence edge less the insulator's, and that for electrons is the insulator's conduction edge less the channel's. By our own rule, the glass's valence edge passes over one filled level for every 20 anions, which in oxides usually puts it 0.2 to 0.7 eV under the highest, and with nitrogen can put it further. Its conduction edge passes over up to as many empty levels that are spread over fewer than ten atoms.", "run_times": ["r²SCAN and HSE06 on the channel's crystal (8 atoms): 8 s on 16 vCPUs (Intel Xeon).", "melt, quench and vibrations of the glass with PET-MAD, 6 runs (106 atoms): 1,632 to 2,166 s each on 4 vCPUs (AMD EPYC).", "r²SCAN relaxation of the glass in the DFT code, 6 runs (106 atoms): 338 to 755 s each on 16 vCPUs (Intel Xeon).", "levels of the glass in the DFT code, once with HSE06 and twice with dielectric-dependent PBE0, 6 runs (106 atoms): 759 to 1,312 s each on 16 vCPUs (Intel Xeon).", "melt and quench of the insulator on the channel with PET-MAD, 10 runs (279 atoms): 999 to 1,825 s each on 16 vCPUs (AMD EPYC).", "r²SCAN relaxation of the stack in the DFT code, 10 runs (375 atoms): 282 to 526 s each on 16 vCPUs (Intel Xeon)."]}